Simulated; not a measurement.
{"material": "monolayer WSi₂N₄ on Mo(111)", "family": "contacts to monolayer semiconductors", "design": {"channel": "WSi2N4", "contact": "Mo", "face": "(111)"}, "system": "monolayer WSi₂N₄ on Mo(111)", "channel": "WSi₂N₄", "contact": "Mo", "contact_structure": "bcc", "contact_face": "(111)", "method": "One unstrained sheet on a slab of the contact, relaxed in r²SCAN+rVV10 by our DFT code, with 0.1 eV of Gaussian smearing, from a structure that the learned potential PET-MAD had chosen and relaxed. The free sheet's HSE06 band edges, with spin–orbit shifts from r²SCAN in VASP, are placed by the electrostatic potential at the sheet's innermost atoms. The values are the cells' weighted mean.", "check_against_measurements": {"summary": "Against published spectra of 18 monolayers on clean conductors (such as those of Bruix et al.), hole barriers were 0.20 eV off (root mean square, and 0.64 at worst), and the change from one channel to another 0.13 eV off, while three monolayer transistors' electron barriers (Xing et al. and Liu et al.) were 0.16 to 0.63 eV under the calculated ones. The change from one contact to another is much less sure: in those spectra it was 0.23 eV off, no better than predicting no change (0.20), and in devices, mostly of thicker flakes that were calculated as one sheet, it was 0.34 eV off against 0.42, a gain that rests on one laboratory's series, with only 5 of 14 large calculated changes measured at half their size or more. One more measured contact gave no result, as its relaxation didn't settle. A later comparison, with one spectrum each of MoSSe, WSSe, PtTe₂, phosphorene, arsenene and PbI₂ (such as that of Sakano et al.), was worse: their hole barriers were 0.38 eV off (0.73 for phosphorene), and a change of channel 0.41 eV, against 0.73 for predicting none. Beyond those, only the dichalcogenides of Mo and W, PtSe₂, InSe and GaSe were compared. The other properties, the metallic compounds and most of the other contacts weren't.", "properties": {"electron barrier": {"bar": "missed, with an error of 0.23 eV in a change of contact in spectra, against 0.20 for predicting no change, though it met the bar in devices and, over all the spectra, for a change of channel", "least_change_taken_as_resolved": "0.45 eV"}, "hole barrier": {"bar": "missed, with an error of 0.23 eV in a change of contact in spectra, against 0.20 for predicting no change, though it met the bar in devices and, over all the spectra, for a change of channel", "least_change_taken_as_resolved": "0.45 eV"}}, "failed": {"a barrier's change between two contacts, against spectra": "an error in a change of 0.23 eV, against a bar of 0.40 and 0.20 for predicting no change, though it beat that against devices"}}, "limits": "This is an ideal, clean and static contact to an undoped sheet, unlike a metal that is evaporated straight onto one. The free sheet's edges are moved rigidly, which leaves out the contact's screening of the gap and the mixing of their states. Barriers read from transistors can be far lower. Only pure Fe, Co and Ni have spin, and no charge density wave is looked for, though a contact's free top layer can relax into one. The sheet can shift one thin slab's work function by up to about 0.3 eV.", "definitions": "The electron barrier is the sheet's conduction edge less the Fermi level, and the hole barrier the Fermi level less its valence edge. The spacing is between the two facing planes of atoms. The work of separation parts the two without letting either relax.", "free_sheet": {"structure": "MoSi₂N₄ type (α₁)", "lattice_A": [2.892, 2.892], "ionisation_energy_eV": 5.548, "electron_affinity_eV": 2.854}, "values": {"electron_barrier_eV": 0.24, "hole_barrier_eV": 2.454, "work_function_of_slab_underside_eV": 4.098, "vacuum_level_change_on_adding_sheet_eV": -0.995, "rigid_work_of_separation_J_per_m2": 0.47, "spacing_between_outer_planes_A": 2.824}, "cells": [{"contact_thickness": "9 planes", "contact_strains": [-0.0064, -0.0064], "area_A2": 50.7, "weight": 0.5, "values": {"electron_barrier_eV": 0.254, "hole_barrier_eV": 2.44, "work_function_of_slab_underside_eV": 4.117, "vacuum_level_change_on_adding_sheet_eV": -1.003, "rigid_work_of_separation_J_per_m2": 0.468, "spacing_between_outer_planes_A": 2.82}, "largest_force_eV_per_A": 0.007, "structure_from_learned_potential": {"cell_A": [[-1.446, 7.513, 0.0], [-5.784, -5.009, 0.0], [0.0, 0.0, 30.28]], "symbols": ["W", "N", "Si", "N", "N", "Si", "N", "W", "N", "Si", "N", "N", "Si", "N", "W", "N", "Si", "N", "N", "Si", "N", "W", "N", "Si", "N", "N", "Si", "N", "W", "N", "Si", "N", "N", "Si", "N", "W", "N", "Si", "N", "N", "Si", "N", "W", "N", "Si", "N", "N", "Si", "N", "Mo", "Mo", "Mo", "Mo", "Mo", "Mo", "Mo", "Mo", "Mo", "Mo", "Mo", "Mo", "Mo", "Mo", "Mo", "Mo", "Mo", "Mo", "Mo", "Mo", "Mo", "Mo", "Mo", "Mo", "Mo", "Mo", "Mo"], "positions_A": [[-5.309, -2.512, 19.774], [-5.311, -0.84, 21.047], [-5.313, -0.842, 22.775], [-3.866, -1.676, 23.279], [-5.313, -0.844, 18.512], [-5.328, -0.84, 16.823], [-3.882, -1.653, 16.209], [-6.757, -0.003, 19.788], [-6.757, 1.668, 21.047], [-6.759, 1.664, 22.775], [-5.312, 0.829, 23.28], [-6.751, 1.668, 18.512], [-6.744, 1.65, 16.823], [-5.302, 0.817, 16.277], [-3.866, -0.001, 19.778], [-3.866, 1.668, 21.044], [-3.867, 1.664, 22.773], [-2.421, 0.829, 23.278], [-3.866, 1.679, 18.496], [-3.856, 1.658, 16.794], [-2.417, 0.83, 16.286], [-5.309, 2.506, 19.773], [-5.312, 4.17, 21.039], [-5.313, 4.168, 22.771], [-3.868, 3.334, 23.279], [-5.311, 4.171, 18.457], [-5.309, 4.17, 16.743], [-3.835, 3.341, 16.211], [-0.975, -0.005, 19.778], [-0.973, 1.664, 21.044], [-0.975, 1.663, 22.773], [0.472, 0.83, 23.279], [-0.962, 1.662, 18.496], [-0.982, 1.663, 16.794], [0.466, 0.804, 16.21], [-2.417, 2.5, 19.778], [-2.423, 4.17, 21.047], [-2.422, 4.168, 22.776], [-0.975, 3.333, 23.28], [-2.423, 4.175, 18.514], [-2.41, 4.187, 16.825], [-0.988, 3.336, 16.277], [-3.871, 5.006, 19.774], [-3.869, 6.674, 21.044], [-3.867, 6.672, 22.773], [-2.421, 5.839, 23.28], [-3.876, 6.668, 18.496], [-3.86, 6.684, 16.795], [-2.409, 5.852, 16.279], [-0.003, 0.06, 13.898], [-2.941, 3.31, 13.9], [-4.291, -0.865, 13.9], [-4.836, 1.677, 13.097], [-0.47, 2.515, 13.099], [-1.928, -1.688, 13.097], [-2.41, 0.835, 12.293], [-5.302, 4.174, 12.293], [-6.748, 0.0, 12.293], [0.0, 0.0, 11.334], [-2.892, 3.339, 11.334], [-4.338, -0.835, 11.334], [-4.82, 1.67, 10.429], [-0.482, 2.504, 10.429], [-1.928, -1.67, 10.429], [-2.41, 0.835, 9.488], [-5.302, 4.174, 9.488], [-0.964, 5.009, 9.488], [0.0, 0.0, 8.491], [-2.892, 3.339, 8.491], [-4.338, -0.835, 8.491], [-4.82, 1.67, 7.718], [-0.482, 2.504, 7.718], [-3.374, 5.844, 7.718], [-2.41, 0.835, 7.0], [-3.856, -3.339, 7.0], [-0.964, 5.009, 7.0]]}, "structure_after_dft": {"cell_A": [[-1.446, 7.513, 0.0], [-5.784, -5.009, 0.0], [0.0, 0.0, 30.28]], "symbols": ["W", "N", "Si", "N", "N", "Si", "N", "W", "N", "Si", "N", "N", "Si", "N", "W", "N", "Si", "N", "N", "Si", "N", "W", "N", "Si", "N", "N", "Si", "N", "W", "N", "Si", "N", "N", "Si", "N", "W", "N", "Si", "N", "N", "Si", "N", "W", "N", "Si", "N", "N", "Si", "N", "Mo", "Mo", "Mo", "Mo", "Mo", "Mo", "Mo", "Mo", "Mo", "Mo", "Mo", "Mo", "Mo", "Mo", "Mo", "Mo", "Mo", "Mo", "Mo", "Mo", "Mo", "Mo", "Mo", "Mo", "Mo", "Mo", "Mo"], "positions_A": [[-5.334, -2.536, 19.888], [-5.334, -0.866, 21.143], [-5.335, -0.864, 22.876], [-3.889, -1.699, 23.369], [-5.334, -0.866, 18.648], [-5.346, -0.864, 16.922], [-3.901, -1.686, 16.383], [-6.781, -0.029, 19.897], [-6.78, 1.642, 21.143], [-6.781, 1.641, 22.876], [-5.335, 0.806, 23.369], [-6.78, 1.644, 18.648], [-6.777, 1.631, 16.923], [-5.334, 0.799, 16.439], [-3.89, -0.027, 19.891], [-3.889, 1.642, 21.141], [-3.89, 1.641, 22.875], [-2.444, 0.806, 23.368], [-3.888, 1.648, 18.637], [-3.886, 1.638, 16.9], [-2.444, 0.805, 16.433], [-5.334, 2.478, 19.888], [-5.336, 4.145, 21.138], [-5.336, 4.145, 22.874], [-3.89, 3.31, 23.369], [-5.336, 4.145, 18.614], [-5.335, 4.145, 16.87], [-3.873, 3.315, 16.385], [-0.999, -0.03, 19.891], [-0.996, 1.639, 21.141], [-0.997, 1.64, 22.875], [0.449, 0.806, 23.369], [-0.991, 1.635, 18.636], [-1.002, 1.639, 16.9], [0.444, 0.789, 16.381], [-2.442, 2.474, 19.891], [-2.446, 4.145, 21.143], [-2.444, 4.145, 22.876], [-0.998, 3.31, 23.369], [-2.446, 4.145, 18.65], [-2.439, 4.153, 16.925], [-1.006, 3.312, 16.44], [-3.893, 4.98, 19.888], [-3.891, 6.649, 21.141], [-3.89, 6.649, 22.875], [-2.444, 5.815, 23.369], [-3.897, 6.646, 18.637], [-3.889, 6.653, 16.901], [-2.439, 5.818, 16.442], [0.008, 0.023, 13.596], [-2.914, 3.334, 13.594], [-4.323, -0.852, 13.596], [-4.82, 1.666, 12.86], [-0.484, 2.505, 12.861], [-1.926, -1.667, 12.862], [-2.41, 0.835, 12.108], [-5.302, 4.174, 12.108], [-6.748, 0.0, 12.108], [0.0, 0.0, 11.099], [-2.892, 3.339, 11.099], [-4.338, -0.835, 11.099], [-4.82, 1.67, 10.191], [-0.482, 2.504, 10.191], [-1.928, -1.67, 10.191], [-2.41, 0.835, 9.265], [-5.302, 4.174, 9.265], [-0.964, 5.009, 9.265], [0.0, 0.0, 8.264], [-2.892, 3.339, 8.264], [-4.338, -0.835, 8.264], [-4.82, 1.67, 7.514], [-0.482, 2.504, 7.514], [-3.374, 5.844, 7.514], [-2.41, 0.835, 6.79], [-3.856, -3.339, 6.79], [-0.964, 5.009, 6.79]]}}, {"contact_thickness": "10 planes", "contact_strains": [-0.0064, -0.0064], "area_A2": 50.7, "weight": 0.5, "values": {"electron_barrier_eV": 0.226, "hole_barrier_eV": 2.468, "work_function_of_slab_underside_eV": 4.078, "vacuum_level_change_on_adding_sheet_eV": -0.988, "rigid_work_of_separation_J_per_m2": 0.472, "spacing_between_outer_planes_A": 2.828}, "largest_force_eV_per_A": 0.026, "structure_from_learned_potential": {"cell_A": [[-1.446, 7.513, 0.0], [-5.784, -5.009, 0.0], [0.0, 0.0, 31.178]], "symbols": ["W", "N", "Si", "N", "N", "Si", "N", "W", "N", "Si", "N", "N", "Si", "N", "W", "N", "Si", "N", "N", "Si", "N", "W", "N", "Si", "N", "N", "Si", "N", "W", "N", "Si", "N", "N", "Si", "N", "W", "N", "Si", "N", "N", "Si", "N", "W", "N", "Si", "N", "N", "Si", "N", "Mo", "Mo", "Mo", "Mo", "Mo", "Mo", "Mo", "Mo", "Mo", "Mo", "Mo", "Mo", "Mo", "Mo", "Mo", "Mo", "Mo", "Mo", "Mo", "Mo", "Mo", "Mo", "Mo", "Mo", "Mo", "Mo", "Mo", "Mo", "Mo", "Mo"], "positions_A": [[-8.197, 0.833, 20.672], [-8.199, 2.505, 21.945], [-8.2, 2.504, 23.674], [-6.754, 1.67, 24.177], [-8.201, 2.501, 19.41], [-8.216, 2.504, 17.72], [-6.77, 1.691, 17.11], [-9.645, 3.342, 20.686], [-9.645, 5.013, 21.945], [-9.646, 5.01, 23.674], [-8.2, 4.175, 24.178], [-9.639, 5.012, 19.411], [-9.632, 4.996, 17.721], [-8.191, 4.162, 17.174], [-6.754, 3.344, 20.676], [-6.753, 5.013, 21.942], [-6.755, 5.01, 23.672], [-5.308, 4.175, 24.177], [-6.755, 5.024, 19.395], [-6.745, 5.003, 17.693], [-5.306, 4.176, 17.185], [-8.196, 5.851, 20.672], [-8.2, 7.516, 21.938], [-8.201, 7.514, 23.67], [-6.755, 6.68, 24.177], [-8.199, 7.516, 19.357], [-8.198, 7.515, 17.644], [-6.725, 6.686, 17.111], [-3.863, 3.341, 20.676], [-3.861, 5.009, 21.942], [-3.863, 5.009, 23.672], [-2.416, 4.176, 24.178], [-3.85, 5.007, 19.394], [-3.87, 5.008, 17.692], [-2.422, 4.15, 17.112], [-5.305, 5.846, 20.676], [-5.31, 7.516, 21.945], [-5.309, 7.514, 23.674], [-3.863, 6.679, 24.178], [-5.311, 7.52, 19.411], [-5.299, 7.532, 17.722], [-3.876, 6.681, 17.173], [-6.758, 8.351, 20.672], [-6.757, 10.02, 21.942], [-6.755, 10.018, 23.672], [-5.308, 9.185, 24.178], [-6.763, 10.013, 19.395], [-6.75, 10.029, 17.693], [-5.297, 9.198, 17.176], [0.033, -0.021, 14.785], [-2.897, 3.383, 14.782], [-4.373, -0.858, 14.784], [-4.821, 1.652, 13.984], [-0.497, 2.512, 13.984], [-1.916, -1.661, 13.985], [-2.41, 0.835, 13.197], [-5.302, 4.174, 13.197], [-6.748, 0.0, 13.197], [0.0, 0.0, 12.259], [-2.892, 3.339, 12.259], [-4.338, -0.835, 12.259], [-4.82, 1.67, 11.318], [-0.482, 2.504, 11.318], [-1.928, -1.67, 11.318], [-2.41, 0.835, 10.399], [-5.302, 4.174, 10.399], [-0.964, 5.009, 10.399], [0.0, 0.0, 9.473], [-2.892, 3.339, 9.473], [-4.338, -0.835, 9.473], [-4.82, 1.67, 8.453], [-0.482, 2.504, 8.453], [-3.374, 5.844, 8.453], [-2.41, 0.835, 7.712], [-3.856, -3.339, 7.712], [-0.964, 5.009, 7.712], [0.0, 0.0, 7.0], [-2.892, 3.339, 7.0], [-4.338, -0.835, 7.0]]}, "structure_after_dft": {"cell_A": [[-1.446, 7.513, 0.0], [-5.784, -5.009, 0.0], [0.0, 0.0, 31.178]], "symbols": ["W", "N", "Si", "N", "N", "Si", "N", "W", "N", "Si", "N", "N", "Si", "N", "W", "N", "Si", "N", "N", "Si", "N", "W", "N", "Si", "N", "N", "Si", "N", "W", "N", "Si", "N", "N", "Si", "N", "W", "N", "Si", "N", "N", "Si", "N", "W", "N", "Si", "N", "N", "Si", "N", "Mo", "Mo", "Mo", "Mo", "Mo", "Mo", "Mo", "Mo", "Mo", "Mo", "Mo", "Mo", "Mo", "Mo", "Mo", "Mo", "Mo", "Mo", "Mo", "Mo", "Mo", "Mo", "Mo", "Mo", "Mo", "Mo", "Mo", "Mo", "Mo", "Mo"], "positions_A": [[-8.219, 0.811, 20.794], [-8.22, 2.482, 22.048], [-8.221, 2.483, 23.781], [-6.775, 1.648, 24.274], [-8.22, 2.481, 19.551], [-8.23, 2.483, 17.825], [-6.784, 1.66, 17.291], [-9.667, 3.318, 20.801], [-9.666, 4.989, 22.048], [-9.666, 4.988, 23.781], [-8.22, 4.153, 24.274], [-9.666, 4.99, 19.552], [-9.663, 4.979, 17.826], [-8.219, 4.147, 17.342], [-6.776, 3.32, 20.797], [-6.775, 4.989, 22.046], [-6.775, 4.988, 23.78], [-5.329, 4.153, 24.273], [-6.774, 4.994, 19.544], [-6.772, 4.985, 17.809], [-5.33, 4.152, 17.34], [-8.22, 5.825, 20.794], [-8.221, 7.492, 22.044], [-8.221, 7.492, 23.779], [-6.775, 6.658, 24.274], [-8.222, 7.492, 19.522], [-8.221, 7.492, 17.778], [-6.761, 6.659, 17.293], [-3.885, 3.317, 20.797], [-3.882, 4.986, 22.046], [-3.883, 4.988, 23.78], [-2.437, 4.153, 24.274], [-3.877, 4.983, 19.543], [-3.888, 4.986, 17.808], [-2.443, 4.139, 17.289], [-5.328, 5.822, 20.797], [-5.331, 7.492, 22.048], [-5.329, 7.492, 23.781], [-3.883, 6.657, 24.274], [-5.332, 7.492, 19.552], [-5.325, 7.499, 17.827], [-3.89, 6.658, 17.342], [-6.778, 8.326, 20.794], [-6.777, 9.996, 22.046], [-6.775, 9.996, 23.78], [-5.329, 9.162, 24.274], [-6.782, 9.993, 19.544], [-6.774, 10.0, 17.809], [-5.326, 9.166, 17.343], [0.016, -0.024, 14.492], [-2.879, 3.366, 14.492], [-4.367, -0.837, 14.491], [-4.811, 1.675, 13.767], [-0.482, 2.494, 13.766], [-1.936, -1.665, 13.767], [-2.41, 0.835, 13.044], [-5.302, 4.174, 13.044], [-6.748, 0.0, 13.044], [0.0, 0.0, 11.996], [-2.892, 3.339, 11.996], [-4.338, -0.835, 11.996], [-4.82, 1.67, 11.16], [-0.482, 2.504, 11.16], [-1.928, -1.67, 11.16], [-2.41, 0.835, 10.128], [-5.302, 4.174, 10.128], [-0.964, 5.009, 10.128], [0.0, 0.0, 9.278], [-2.892, 3.339, 9.278], [-4.338, -0.835, 9.278], [-4.82, 1.67, 8.222], [-0.482, 2.504, 8.222], [-3.374, 5.844, 8.222], [-2.41, 0.835, 7.517], [-3.856, -3.339, 7.517], [-0.964, 5.009, 7.517], [0.0, 0.0, 6.803], [-2.892, 3.339, 6.803], [-4.338, -0.835, 6.803]]}}], "run_times": ["starting structure from the learned potential PET-MAD, 2 runs (76 to 79 atoms): 59 to 63 s each on 16 vCPUs (AMD EPYC).", "r²SCAN+rVV10 relaxation in our DFT code, 2 runs (76 to 79 atoms): 564 to 594 s each on 16 vCPUs (AMD EPYC).", "r²SCAN+rVV10 single point in our DFT code, 2 runs (76 to 79 atoms): 95 to 110 s each on 60 vCPUs (AMD EPYC).", "r²SCAN+rVV10 single points on the whole and its two parts in our DFT code, 2 runs (76 to 79 atoms): 158 to 232 s each on 16 vCPUs (AMD EPYC, Intel Xeon)."]}